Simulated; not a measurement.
{"molecule": "IrH2F2", "what": "How difluorodihydridoiridium ionises, takes up an electron and breaks into ions, in the gas", "formula": "H2F2Ir", "about": "Each species is calculated as one molecule in vacuum, in its lowest form found. Molecules are chosen to fill series, and some have never been made.", "series": ["The ions of MH2F2, in the gas", "The ions of IrHₙF2, in the gas", "The ions of IrH₄₋ₙFₙ, in the gas", "The ions of IrH2Fₙ, in the gas", "Ions by the loss of H from MH2F2, in the gas", "Ions by the loss of H from IrH2Fₙ, in the gas", "Ions by the loss of F from MH2F2, in the gas", "Ions by the loss of F from IrHₙF2, in the gas", "Ions by the loss of F from IrH₄₋ₙFₙ, in the gas"], "method": {"program": "PySCF 2.15.1, with density fitting. Our own code converges most of its orbitals, by direct minimisation, moves the atoms, and does some of its sums in a faster order.", "structures": "Relaxed in ωB97X-D3(BJ) and def2-TZVP (def2-SVP on C and H past 12 atoms), with core potentials beyond Kr, and with diffuse s and p functions for an anion. Differences of its forces gave the harmonic vibrations. Hirshfeld's charges and spins rest on spherical, spin-restricted Hartree–Fock atoms in their ground configurations, with fractional fillings.", "search": "A neutral's shapes, conformers and spins were searched with the learned potential OrbMol-v2, and then with DFT. Each ion was relaxed in its likely spins, first in def2-SVP, from the neutral's structure, from forms that the potential proposed and, with up to 8 atoms, from stretched and bent ones. It's the lowest form that any start reached, even if its bonds changed. Other isomers weren't searched for, and may lie lower.", "energies": "Differences of single points on those structures, with all electrons and scalar relativity (X2C), in x2c-TZVPPall with diffuse s, p and d functions (on H, x2c-TZVPall with a diffuse s). Each electronic state is the lowest found in ωB97X-D3(BJ), and the other methods start from it. Open shells are unrestricted, and so is a singlet where that was found to lower it. The main method is ωB97M-V, whose VV10 term is added after convergence, and B2GP-PLYP is a double hybrid. Each species has the spin that is lowest in ωB97M-V, unless all three other functionals put another lower. PBE0, and r²SCAN more so, tend to spread a hole or an extra electron too widely, which makes such ions too stable. An anion counts only if it holds its electron, in ωB97M-V and at its own structure, since the energy of one that doesn't depends on the basis.", "CCSD(T)": "On BHandHLYP's determinant of the same state, in x2c-QZVPPall with diffuse s to f functions (on H, x2c-TZVPPall with diffuse s and p). The empty orbitals are cut to the natural ones with fillings over about 10⁻⁴, and MP2 adds the rest. The valence is correlated, with the outer core of groups 1 to 12 and the filled d shell of groups 13 and 14. It isn't extrapolated to a complete basis.", "shared_terms": "Every method's value includes the same spin–orbit shift, from two-component X2C with Boettger's screening, in a split-valence basis, with 30% exact and 70% non-collinear Slater exchange, whose spin part is scaled where a transition metal's spin would otherwise change. In tests that scaling itself lowered a state by up to 0.14 eV (2% of an ionisation energy), and which states had it isn't recorded. The shift can also miss much of a degenerate level's lowering, which matters most in small radicals of heavy metals. Adiabatic values and thresholds are for 0 K, with the same unscaled zero-point energies. Vertical ones have none. An affinity is positive where the anion lies below the neutral.", "neutrals_whose_search_was_refined_in_PBE0-D3(BJ)_in_dft": ["IrHF2"]}, "checks_against_measurements": ["On 24 measured vertical ionisation energies of transition metals' compounds (d⁰ and d¹⁰ halides and oxides, metallocenes and two carbonyls), ωB97M-V is off by a mean of 0.22 eV (2.3%), which passes the limit of 5% that was set beforehand, as do its trends. It had no case like this one, so this counts as unchecked.", "On 23 measured adiabatic ionisation energies of transition metals' compounds (small oxides, carbonyls, Cp compounds and three monofluorides), ωB97M-V is off by a mean of 0.22 eV (2.9%), which passes the limit of 5% that was set beforehand, as do its trends. It had no case like this one, so this counts as unchecked.", "On 36 measured adiabatic electron affinities of transition metals' compounds (mostly oxides and carbonyls, with only two halides), ωB97M-V is off by a mean of 0.20 eV (9.8%), which passes the limit of 12% that was set beforehand, as do its trends. It had no case like this one, so this counts as unchecked.", "On 14 measured vertical detachment energies (two thirds of them of metal halides' closed-shell anions), ωB97M-V is off by a mean of 0.13 eV (2.7%), but that is too few to judge. It gave no value for 1 more. Its mean signed error is -2.0%, and its largest is 0.22 eV. Its differences between related molecules are 17% off, and 5 of the 5 that are clearly not zero have the right sign. The other methods' mean errors are PBE0-D3(BJ) 11.1% on 14, r²SCAN-D4 15.0% on 14, B2GP-PLYP-D3(BJ) 5.4% on 14, CCSD(T) 1.2% on 14.", "On 16 measured thresholds of dissociative ionisation (of halomethanes, three hydrides and three carbonyls), ωB97M-V is off by a mean of 0.25 eV (2.1%), which passes the limit of 3% that was set beforehand, as do its trends. It had no case like this one, so this counts as unchecked.", "Vertical affinities and the other thresholds have no check of their own."], "check_of_the_search": "120 of these molecules, of up to 25 atoms, were drawn at random and calculated again from other starts, with twice the search. Of 63 main-group ones, 59 kept their ionisation energies and adiabatic affinity within 0.05 eV (about 0.5% of an ionisation energy), and in 1 a value changed by over 0.2 eV or only one search found the ion. Of 57 with a transition metal, 54 kept their ionisation energies and adiabatic affinity within 0.05 eV (about 0.5% of an ionisation energy), and in none a value changed by over 0.2 eV or only one search found the ion.", "check_in_a_second_code": "Psi4 1.11 repeated ωB97M-V's single points for 56 small molecules drawn at random, from its own first guess and with no search for the electronic state. Of 99 adiabatic ionisation energies and affinities, 88 agree within 0.02 eV (about 0.2% of an ionisation energy, or 1% of an affinity), and 9 differ by over 0.1 eV. In 8 of those Psi4's total energies are the higher, as they would be if it stopped in a higher state. The median difference is 0.3 meV. ", "ionisation": {"vertical_ionisation_energy": {"eV": {"ωB97M-V": 10.28, "PBE0-D3(BJ)": 10.15, "r²SCAN-D4": 9.86, "B2GP-PLYP-D3(BJ)": 10.22, "CCSD(T)": 10.25}, "agreement": "They agree on its sign, and span 0.42 eV (4% of ωB97M-V's).", "of_which_eV": {"spin–orbit": 0.12}}, "adiabatic_ionisation_energy": {"the_ion_is": "rearranged", "eV": {"ωB97M-V": 9.42, "PBE0-D3(BJ)": 9.54, "r²SCAN-D4": 9.74, "B2GP-PLYP-D3(BJ)": 9.57, "CCSD(T)": 9.54}, "agreement": "They agree on its sign, and span 0.32 eV (3% of ωB97M-V's).", "of_which_eV": {"zero-point": 0.06, "spin–orbit": -0.14}}, "the_ion's_relaxation_from_the_neutral's_structure_in_ωB97M-V_eV": -0.66, "the_orbital_that_is_emptied_in_ωB97M-V": {"percent_on": {"Ir 5d": 71, "F 2p": 29}, "rms_radius_Å": 1.3, "without_that_electron_it_is_a": "triplet"}, "notes": ["IrH2F2⁺ has 1 stretched or broken Ir–H bond (2.80 Å) and 1 new F–H contact at a bonding distance (0.94 Å).", "A spectrum is unlikely to show the adiabatic value, since that form is so unlike the neutral, and a barrier may lie between them.", "In the search's def2-SVP, the lowest form with the neutral's bonds is a triplet 0.6 eV higher, which may not be a minimum."]}, "attachment": {"vertical_electron_affinity": {"eV": {"ωB97M-V": 1.85, "PBE0-D3(BJ)": 1.77, "r²SCAN-D4": 1.61, "B2GP-PLYP-D3(BJ)": 1.9, "CCSD(T)": 1.94}, "agreement": "They agree on its sign, and span 0.33 eV (18% of ωB97M-V's).", "of_which_eV": {"spin–orbit": -0.13}}, "adiabatic_electron_affinity": {"eV": {"ωB97M-V": 2.36, "PBE0-D3(BJ)": 2.21, "r²SCAN-D4": 2.11, "B2GP-PLYP-D3(BJ)": 2.36, "CCSD(T)": 2.41}, "agreement": "They agree on its sign, and span 0.30 eV (13% of ωB97M-V's).", "of_which_eV": {"zero-point": 0.07, "spin–orbit": -0.13}}, "anion's_vertical_detachment_energy": {"eV": {"ωB97M-V": 2.72, "PBE0-D3(BJ)": 2.6, "r²SCAN-D4": 2.41, "B2GP-PLYP-D3(BJ)": 2.74, "CCSD(T)": 2.77}, "agreement": "They agree on its sign, and span 0.36 eV (13% of ωB97M-V's).", "of_which_eV": {"spin–orbit": -0.22}}, "the_ion's_relaxation_from_the_neutral's_structure_in_ωB97M-V_eV": -0.44, "the_extra_electron's_orbital_in_the_relaxed_anion_in_ωB97M-V": {"percent_on": {"Ir 5d": 81, "F 2p": 18}, "rms_radius_Å": 1.3, "without_that_electron_it_is_a": "doublet"}}, "breaking": {"a_threshold_is": "The least energy that an electron has to bring, for two parts at rest in their lowest forms. An ion can appear later than that, since no barrier or rate of breaking is calculated, and attachment happens only at the molecule's resonances, which aren't calculated either. A negative threshold means that the step gives out energy. To break a bond into neutrals or an ion pair, an electron usually has to excite the molecule first, which can take several eV more than the energy given. Only the breaks that are listed were calculated, and another, such as one within a ligand or the loss of H2 or HX, may need less.", "breaks": [{"parts": [{"species": "IrHF2", "name": "difluorohydridoiridium", "spins": {"IrHF2": "triplet", "IrHF2⁺": "quartet", "IrHF2⁻": "doublet"}, "in_ωB97M-V_eV": {"adiabatic ionisation energy": 10.42, "adiabatic electron affinity": 2.43}}, {"species": "H", "name": "hydrogen atom", "spins": {"H": "doublet", "H⁺": "singlet", "H⁻": "singlet"}, "in_ωB97M-V_eV": {"adiabatic ionisation energy": 13.45, "adiabatic electron affinity": 0.76}}], "thresholds": [{"bond dissociation energy at 0 K": "IrH2F2 → IrHF2 + H", "eV": {"ωB97M-V": 2.53, "PBE0-D3(BJ)": 2.49, "r²SCAN-D4": 2.55, "B2GP-PLYP-D3(BJ)": 2.51, "CCSD(T)": 2.55}, "agreement": "They agree on its sign, and span 0.06 eV (2% of ωB97M-V's).", "of_which_eV": {"zero-point": -0.22, "spin–orbit": 0.01}}, {"dissociative ionisation": "e⁻ + IrH2F2 → IrHF2⁺ + H + 2 e⁻", "eV": {"ωB97M-V": 12.96, "PBE0-D3(BJ)": 12.78, "r²SCAN-D4": 12.74, "B2GP-PLYP-D3(BJ)": 12.92, "CCSD(T)": 13.0}, "agreement": "They agree on its sign, and span 0.26 eV (2% of ωB97M-V's).", "of_which_eV": {"zero-point": -0.21, "spin–orbit": 0.03}, "dissociation_energy_of_IrH2F2⁺_into_these_in_ωB97M-V_eV": 3.54}, {"dissociative ionisation": "e⁻ + IrH2F2 → IrHF2 + H⁺ + 2 e⁻", "eV": {"ωB97M-V": 15.99, "PBE0-D3(BJ)": 16.13, "r²SCAN-D4": 16.15, "B2GP-PLYP-D3(BJ)": 16.08, "CCSD(T)": 16.16}, "agreement": "They agree on its sign, and span 0.17 eV (1% of ωB97M-V's).", "of_which_eV": {"zero-point": -0.22, "spin–orbit": 0.01}, "dissociation_energy_of_IrH2F2⁺_into_these_in_ωB97M-V_eV": 6.56}, {"dissociative attachment": "e⁻ + IrH2F2 → IrHF2⁻ + H", "eV": {"ωB97M-V": 0.1, "PBE0-D3(BJ)": 0.19, "r²SCAN-D4": 0.35, "B2GP-PLYP-D3(BJ)": 0.07, "CCSD(T)": 0.1}, "agreement": "They agree on its sign, and span 0.28 eV (280% of ωB97M-V's).", "of_which_eV": {"zero-point": -0.26, "spin–orbit": 0.05}, "dissociation_energy_of_IrH2F2⁻_into_these_in_ωB97M-V_eV": 2.46}, {"dissociative attachment": "e⁻ + IrH2F2 → IrHF2 + H⁻", "eV": {"ωB97M-V": 1.77, "PBE0-D3(BJ)": 1.91, "r²SCAN-D4": 1.87, "B2GP-PLYP-D3(BJ)": 2.0, "CCSD(T)": 1.83}, "agreement": "They agree on its sign, and span 0.23 eV (13% of ωB97M-V's).", "of_which_eV": {"zero-point": -0.22, "spin–orbit": 0.01}, "dissociation_energy_of_IrH2F2⁻_into_these_in_ωB97M-V_eV": 4.13}, {"ion pair": "e⁻ + IrH2F2 → IrHF2⁺ + H⁻ + e⁻", "eV": {"ωB97M-V": 12.2, "PBE0-D3(BJ)": 12.2, "r²SCAN-D4": 12.07, "B2GP-PLYP-D3(BJ)": 12.41, "CCSD(T)": 12.28}, "agreement": "They agree on its sign, and span 0.34 eV (3% of ωB97M-V's).", "of_which_eV": {"zero-point": -0.21, "spin–orbit": 0.03}}]}, {"parts": [{"species": "IrH2F", "name": "fluorodihydridoiridium", "spins": {"IrH2F": "singlet", "IrH2F⁺": "doublet", "IrH2F⁻": "doublet"}, "in_ωB97M-V_eV": {"adiabatic ionisation energy": 9.48, "adiabatic electron affinity": 2.27}}, {"species": "F", "name": "fluorine atom", "spins": {"F": "doublet", "F⁺": "triplet", "F⁻": "singlet"}, "in_ωB97M-V_eV": {"adiabatic ionisation energy": 17.43, "adiabatic electron affinity": 3.34}}], "thresholds": [{"bond dissociation energy at 0 K": "IrH2F2 → IrH2F + F", "eV": {"ωB97M-V": 4.13, "PBE0-D3(BJ)": 4.14, "r²SCAN-D4": 4.37, "B2GP-PLYP-D3(BJ)": 4.11, "CCSD(T)": 4.11}, "agreement": "They agree on its sign, and span 0.26 eV (6% of ωB97M-V's).", "of_which_eV": {"zero-point": -0.06, "spin–orbit": 0.04}}, {"dissociative ionisation": "e⁻ + IrH2F2 → IrH2F⁺ + F + 2 e⁻", "eV": {"ωB97M-V": 13.61, "PBE0-D3(BJ)": 13.56, "r²SCAN-D4": 13.74, "B2GP-PLYP-D3(BJ)": 13.61, "CCSD(T)": 13.65}, "agreement": "They agree on its sign, and span 0.18 eV (1% of ωB97M-V's).", "of_which_eV": {"zero-point": -0.05, "spin–orbit": -0.08}, "dissociation_energy_of_IrH2F2⁺_into_these_in_ωB97M-V_eV": 4.19}, {"dissociative ionisation": "e⁻ + IrH2F2 → IrH2F + F⁺ + 2 e⁻", "eV": {"ωB97M-V": 21.56, "PBE0-D3(BJ)": 21.57, "r²SCAN-D4": 21.9, "B2GP-PLYP-D3(BJ)": 21.48, "CCSD(T)": 21.44}, "agreement": "They agree on its sign, and span 0.46 eV (2% of ωB97M-V's).", "of_which_eV": {"zero-point": -0.06, "spin–orbit": 0.04}, "dissociation_energy_of_IrH2F2⁺_into_these_in_ωB97M-V_eV": 12.14}, {"dissociative attachment": "e⁻ + IrH2F2 → IrH2F⁻ + F", "eV": {"ωB97M-V": 1.86, "PBE0-D3(BJ)": 1.88, "r²SCAN-D4": 2.09, "B2GP-PLYP-D3(BJ)": 1.75, "CCSD(T)": 1.74}, "agreement": "They agree on its sign, and span 0.35 eV (19% of ωB97M-V's).", "of_which_eV": {"zero-point": -0.14, "spin–orbit": 0.04}, "dissociation_energy_of_IrH2F2⁻_into_these_in_ωB97M-V_eV": 4.22}, {"dissociative attachment": "e⁻ + IrH2F2 → IrH2F + F⁻", "eV": {"ωB97M-V": 0.8, "PBE0-D3(BJ)": 0.92, "r²SCAN-D4": 1.09, "B2GP-PLYP-D3(BJ)": 0.76, "CCSD(T)": 0.77}, "agreement": "They agree on its sign, and span 0.33 eV (41% of ωB97M-V's).", "of_which_eV": {"zero-point": -0.06, "spin–orbit": 0.04}, "dissociation_energy_of_IrH2F2⁻_into_these_in_ωB97M-V_eV": 3.16}, {"ion pair": "e⁻ + IrH2F2 → IrH2F⁺ + F⁻ + e⁻", "eV": {"ωB97M-V": 10.28, "PBE0-D3(BJ)": 10.35, "r²SCAN-D4": 10.46, "B2GP-PLYP-D3(BJ)": 10.26, "CCSD(T)": 10.3}, "agreement": "They agree on its sign, and span 0.20 eV (2% of ωB97M-V's).", "of_which_eV": {"zero-point": -0.05, "spin–orbit": -0.08}}]}], "notes": ["In ωB97M-V the lowest dissociative ionisation here is e⁻ + IrH2F2 → IrHF2⁺ + H + 2 e⁻, at 12.96 eV. It's the lowest in the other methods too.", "In ωB97M-V the lowest dissociative attachment here is e⁻ + IrH2F2 → IrHF2⁻ + H, at 0.10 eV. It's the lowest in the other methods too."]}, "structures": [{"species": "IrH2F2", "spin": "doublet", "⟨S²⟩_in_ωB97M-V": 0.75, "spins_relaxed": ["doublet", "quartet", "sextet"], "starts_relaxed": {"by the learned potential": 30, "by DFT": 16}, "in_ωB97X-D3(BJ)": {"parts": [{"part": "Ir", "count": 1, "Hirshfeld_charge_e": 0.45, "Hirshfeld_spin": 0.77}, {"part": "H", "count": 2, "distances_Å": {"Ir–H": 1.522}, "Hirshfeld_charge_e": 0.04, "Hirshfeld_spin": -0.01}, {"part": "F", "count": 2, "distances_Å": {"Ir–F": 1.895}, "Hirshfeld_charge_e": -0.27, "Hirshfeld_spin": 0.12}], "angles_degrees": {"F–Ir–F": [171], "F–Ir–H": [93, 94], "H–Ir–H": [75]}, "zero_point_energy_eV": 0.523, "harmonic_wavenumbers_cm⁻¹": "137 231 394 508 648 665 823 2486 2538", "atoms_Å": "Ir 0.000 0.000 0.000; H 1.042 -0.069 -1.108; H -0.447 -1.153 -0.888; F -1.065 1.269 -0.920; F 0.996 -1.123 1.156"}}, {"species": "IrH2F2⁺", "spin": "triplet", "⟨S²⟩_in_ωB97M-V": 2.01, "spins_relaxed": ["singlet", "triplet"], "electronic_energies_of_other_low_spins_over_this_one_eV": {"singlet": {"ωB97M-V": 0.29, "PBE0-D3(BJ)": 0.28, "r²SCAN-D4": 0.2, "B2GP-PLYP-D3(BJ)": 0.3, "note": "This is a mixture of spins (⟨S²⟩ is 1.00 in ωB97M-V), so the pure singlet's gap may differ much. It's probably about twice as large."}}, "starts_relaxed": {"by the learned potential": 66, "by DFT": 18}, "in_ωB97X-D3(BJ)": {"parts": [{"part": "Ir", "count": 1, "Hirshfeld_charge_e": 0.72, "Hirshfeld_spin": 1.76}, {"part": "H", "count": 1, "distances_Å": {"Ir–H": 1.534}, "Hirshfeld_charge_e": 0.07, "Hirshfeld_spin": -0.01}, {"part": "H", "count": 1, "distances_Å": {"Ir–H": 2.796}, "Hirshfeld_charge_e": 0.32, "Hirshfeld_spin": 0.0}, {"part": "F", "count": 1, "distances_Å": {"Ir–F": 1.805}, "Hirshfeld_charge_e": -0.1, "Hirshfeld_spin": 0.21}, {"part": "F", "count": 1, "distances_Å": {"Ir–F": 2.119}, "Hirshfeld_charge_e": -0.01, "Hirshfeld_spin": 0.03}], "angles_degrees": {"F–Ir–F": [174], "F–Ir–H": [15, 88, 98, 171], "H–Ir–H": [73]}, "zero_point_energy_eV": 0.578, "harmonic_wavenumbers_cm⁻¹": "123 190 295 360 631 686 752 2440 3844", "atoms_Å": "Ir 0.000 0.000 0.000; H 0.912 0.025 -1.234; H 0.974 -2.598 -0.348; F -0.465 1.744 0.001; F 0.413 -2.069 0.192"}}, {"species": "IrH2F2⁻", "spin": "singlet", "spins_relaxed": ["singlet", "triplet"], "electronic_energies_of_other_low_spins_over_this_one_eV": {"triplet": {"ωB97M-V": 0.37, "PBE0-D3(BJ)": 0.36, "r²SCAN-D4": 0.24, "B2GP-PLYP-D3(BJ)": 0.49}}, "starts_relaxed": {"by the learned potential": 30, "by DFT": 8}, "in_ωB97X-D3(BJ)": {"parts": [{"part": "Ir", "count": 1, "Hirshfeld_charge_e": 0.01}, {"part": "H", "count": 2, "distances_Å": {"Ir–H": 1.535}, "Hirshfeld_charge_e": -0.06}, {"part": "F", "count": 2, "distances_Å": {"Ir–F": 2.026}, "Hirshfeld_charge_e": -0.44}], "angles_degrees": {"F–Ir–F": [165], "F–Ir–H": [94, 95, 96], "H–Ir–H": [88]}, "zero_point_energy_eV": 0.452, "harmonic_wavenumbers_cm⁻¹": "127 164 184 211 468 510 770 2400 2449", "atoms_Å": "Ir 0.000 0.000 0.000; H 0.857 -0.353 -1.224; H -0.948 -1.136 -0.407; F -1.067 1.436 -0.951; F 1.083 -1.082 1.324"}}], "run_times": ["search over shapes, conformers and spins, with the learned potential OrbMol-v2, 2 runs (4 to 5 atoms): 17 to 19 s each on 4 vCPUs (AMD EPYC).", "ωB97X-D3(BJ) relaxations of a neutral species, with its vibrations, and its single points in four functionals and with spin–orbit coupling, and its ions at that structure, its Hartree–Fock orbitals and its dipole in small fields, in PySCF, 5 runs (1 to 5 atoms): 6 to 726 s each on 4 vCPUs (AMD EPYC).", "CCSD(T) in a quadruple-zeta basis, in PySCF, 6 runs (5 atoms): 91 to 319 s each on 16 vCPUs (AMD EPYC, Intel Xeon).", "search over the ions' shapes, conformers and spins, with the learned potential OrbMol-v2, 3 runs (4 to 5 atoms): 20 to 47 s each on 4 vCPUs (AMD EPYC).", "ωB97X-D3(BJ) relaxations of a cation, with its vibrations, and its single points in four functionals and with spin–orbit coupling, in PySCF, 5 runs (1 to 5 atoms): 4 to 595 s each on 4 vCPUs (AMD EPYC).", "ωB97X-D3(BJ) relaxations of an anion, with its vibrations, and its single points in four functionals and with spin–orbit coupling, in PySCF, 5 runs (1 to 5 atoms): 4 to 452 s each on 4 vCPUs (AMD EPYC).", "CCSD(T) in a quadruple-zeta basis, in PySCF, 9 runs (4 atoms): 87 to 438 s each on 8 vCPUs (AMD EPYC, Intel Xeon).", "CCSD(T) in a quadruple-zeta basis, in PySCF, 6 runs (1 atoms): 4 to 8 s each on 4 vCPUs (AMD EPYC)."]}